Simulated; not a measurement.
{"formula": "MgInAlO4", "space_group": "P4_122", "property": "band gap", "method": {"name": "HSE06, without phonons or spin–orbit coupling, but for the values that name the coupling", "program": "dft", "known_error": "In our tests on crystals other than halides to which it gave 4 to 6 eV, HSE06 missed 14 measured band gaps by 0.4 eV on average, nearly always too narrow, and 28 edges of absorption by as much, either way."}, "values": {"band_gap_eV": 4.55, "gap_type": "direct", "valence_top_at": "Γ", "conduction_bottom_at": "Γ", "least_direct_gap_eV": 4.55, "band_gap_with_spin_orbit_eV": 4.55}, "structure": {"cell": {"a": 5.989, "c": 8.459}, "sites": [["Mg", "4a", 0, 0.2339, 0], ["In", "4b", 0.5, 0.2348, 0], ["Al", "4c", 0.249, 0.249, 0.375], ["O", "8d", 0.0095, 0.2423, 0.2461], ["O", "8d", 0.244, 0.4964, 0.0063]], "relaxed_in": "r²SCAN", "starting_structure": "a calculated one from the Open Quantum Materials Database"}, "ground_state": {"method": "r²SCAN", "program": "dft", "energy_above_hull_meV_per_atom": 77, "band_gap_eV": 3.59, "magnetic_order": "none"}, "notes_on_the_results": {"notes": ["Spin–orbit coupling doesn't change the gap in r²SCAN on this structure, and so is taken not to change HSE06's."]}, "run_times": {"this_property": ["HSE06 single point (28 atoms, 32 k-points): 19 s on 16 vCPUs (AMD EPYC).", "r²SCAN+SOC single point with band energies (28 atoms, 36 k-points, with a search for the band edges over many further k-points): 61 s on 16 vCPUs (AMD EPYC).", "Together these used 21 vCPU-minutes.", "Of these, the runs added for a study of the band edges with spin–orbit coupling (methods run: r²SCAN+SOC) used 16 vCPU-minutes.", "A calculation may also rest on runs that weren't added for it."]}}